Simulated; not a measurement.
{"formula": "MgAlCrS4", "space_group": "Imma", "property": "band gap", "method": {"name": "HSE06, without phonons or spin–orbit coupling", "program": "dft", "known_error": "In our tests on 44 magnetic insulators of 3d metals, HSE06 missed the measured gap, mostly an edge of absorption, by 0.7 eV on average, and was usually too wide."}, "notes": ["Whether the gap is direct is judged in the zone of the magnetic cell, which is twice as large as the crystal's primitive cell and folds its bands.", "HSE06 can open a false gap in a magnetic chalcogenide, pnictide or intermetallic compound of V, Cr, Fe, Co or Ni that is really a metal, or make a real gap far too wide: in one of our tests three times the measured one.", "Excitations within a partly filled d shell can absorb light far below this gap.", "The remaining notes are on the crystal's structure and ground state.", "r²SCAN can choose the wrong magnetic order, or give one to a crystal that really has none."], "values": {"band_gap_eV": 2.79, "gap_type": "indirect", "least_direct_gap_eV": 3.02}, "structure": {"cell": {"a": 7.168, "b": 7.218, "c": 10.189}, "sites": [["Mg", "4e", 0, 0.25, 0.6266], ["Al", "4c", 0.25, 0.25, 0.25], ["Cr", "4a", 0, 0, 0], ["S", "8h", 0, 0.0246, 0.2379], ["S", "8i", 0.2263, 0.25, 0.013]], "relaxed_in": "r²SCAN", "starting_structure": "a calculated one from the Materials Project"}, "ground_state": {"method": "r²SCAN", "program": "dft", "energy_above_hull_meV_per_atom": 5, "band_gap_eV": 2.11, "magnetic_order": "antiferromagnetic"}, "run_times": {"this_property": ["HSE06 single point with band energies (28 atoms, 18 k-points, bands at 8 k-points, spin-polarised): 76 s on 16 vCPUs (AMD EPYC)."]}}